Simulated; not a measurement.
{"formula": "TlCoInF6", "space_group": "C2/m", "property": "electric field gradients and quadrupole couplings", "method": {"name": "r²SCAN+U (U = 2.3 eV on Co)", "program": "dft", "known_error": "In our tests on 74 crystals, none a known magnet or with a U, 83 quadrupole couplings lay typically 10% from the measured ones, but small ones can be far off, and in four salts with nearly degenerate d orbitals Fe's Mössbauer splittings were mostly 1.6 to 3 times too large."}, "notes": ["The gradients are for atoms at rest. Vzz is the tensor's principal value of largest size. A coupling is the size of eQVzz/h, for the isotope's tabulated quadrupole moment Q (Stone, IAEA, INDC(NDS)-0833, 2021). A site's number counts its element's sites in the structure's order.", "Spin–orbit coupling is left out, which can move the gradients at and beside Tl and In. In our tests it moved some heavy elements' by next to nothing, and Bi's in Bi₂Se₃ by over half.", "We haven't compared a gradient at Tl with measurement, so the known error doesn't cover it.", "The gradients are those of the magnetic state, whose order, uneven filling of the orbitals or slight distortion can give a site a gradient or an asymmetry that the structure's symmetry forbids. Where it makes a site's atoms differ, the largest is given. An NQR line leaves out the hyperfine field of that order, which would split it.", "The remaining notes are on the crystal's structure and ground state.", "In our tests on five chlorides and bromides, the gap in r²SCAN with a U was up to 1.5 eV too narrow. We have tested no fluoride, whose gap may be several eV too narrow.", "With spin–orbit coupling a gap in r²SCAN+U is usually too narrow, so it needn't be nearer the real one than the gap without.", "r²SCAN+U can choose the wrong magnetic order, or give one to a crystal that really has none.", "With a U, an order of the d orbitals can distort a crystal far more than it really does."], "caution": "The crystal's structure or ground state is in some doubt; see the notes after the results.", "structure": {"cell": {"a": 13.405, "b": 7.431, "c": 7.757, "beta": 125.29}, "sites": [["Tl", "4i", 0.4612, 0, 0.7136], ["Co", "4e", 0.25, 0.25, 0], ["In", "2a", 0, 0, 0], ["In", "2c", 0, 0, 0.5], ["F", "4i", 0.0742, 0, 0.3242], ["F", "4i", 0.3089, 0, 0.0528], ["F", "8j", 0.1153, 0.2083, 0.6851], ["F", "8j", 0.116, 0.2081, 0.0483]], "relaxed_in": "r²SCAN+U (U = 2.3 eV on Co)", "starting_structure": "a calculated one from the Alexandria database"}, "values": {"sites": {"Tl": {"Vzz_1e21_V_per_m2": -15.2, "asymmetry": 0.29}, "Co": {"Vzz_1e21_V_per_m2": 9.22, "asymmetry": 0.52, "isotope": "59Co", "quadrupole_coupling_size_MHz": 93.7, "highest_NQR_line_MHz": 19.5}, "In1": {"Vzz_1e21_V_per_m2": -5.16, "asymmetry": 0.68, "Vzz_axis": "along b", "isotope": "115In", "quadrupole_coupling_size_MHz": 96.4, "highest_NQR_line_MHz": 15.4}, "In2": {"Vzz_1e21_V_per_m2": -5.0, "asymmetry": 0.64, "Vzz_axis": "along b", "isotope": "115In", "quadrupole_coupling_size_MHz": 93.3, "highest_NQR_line_MHz": 15.0}, "F1": {"Vzz_1e21_V_per_m2": 9.84, "asymmetry": 0.33}, "F2": {"Vzz_1e21_V_per_m2": 6.4, "asymmetry": 0.7}, "F3": {"Vzz_1e21_V_per_m2": 8.67, "asymmetry": 0.43}, "F4": {"Vzz_1e21_V_per_m2": 8.51, "asymmetry": 0.38}}}, "ground_state": {"method": "r²SCAN+U", "program": "dft", "energy_above_hull_meV_per_atom": 30, "magnetic_order": "antiferromagnetic"}, "notes_on_the_results": {"notes": ["By Löwdin's projections, In1's p orbital along the axis of Vzz holds 0.34 electrons, and the two across it 0.32 each on average; In2's p orbital along the axis of Vzz holds 0.34 electrons, and the two across it 0.32 each on average. These counts move charge from anions to cations, so they compare only between sites with like neighbours, and to about 0.03 electron. In our tests an imbalance of under 0.2 electron followed the gradient poorly.", "The remaining notes are on the crystal's structure and ground state.", "The crystal's relaxation began in space group Imma with 18 atoms in the primitive cell, and didn't keep that symmetry.", "The electrons with a U may settle in several states, and this is the lowest that a search found in this cell."]}, "run_times": {"this_property": ["r²SCAN+U single point with electric field gradients (18 atoms, 5×5×5 k-mesh, spin-polarised): 21 s on 16 vCPUs (AMD EPYC).", "r²SCAN+U single point (18 atoms, 5×5×5 k-mesh, spin-polarised): 1.8 min on 16 vCPUs (Intel Xeon).", "Together these used 34 vCPU-minutes."]}}